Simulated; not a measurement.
{"formula": "SrGdAl3O7", "space_group": "Cmm2", "property": "relaxed structure and formation energy", "method": {"name": "r²SCAN", "program": "dft", "known_error": "On oxides and halides in our tests, it missed measured formation enthalpies by 0.07 eV per atom and volumes by 1% on average. Its competing phases and elements may have used any of our builds. Put on one zero, their energies agreed within 0.13 meV per atom in nine of ten, but about one magnetic run in fifty ended in another state."}, "notes": ["A learned potential took the relaxation's first steps, and DFT finished it. No distortion of lower symmetry was looked for, except any that an order of spins or orbitals brings, so the crystal may be unstable against one.", "The hull is built from a list of measured and predicted phases of these elements, in the same method. Most of those were relaxed by a learned potential and then loosely by DFT, which in a few left the potential's cell as it was.", "A label such as Al1 counts that element's sites, in the structure's order.", "Our list of phases has no other structure of this formula, so none was compared.", "The gap in r²SCAN is typically 20 to 30% too narrow, by our tests.", "r²SCAN can choose the wrong magnetic order, or give one to a crystal that really has none."], "caution": "Some of these results are doubtful; see the notes after them.", "values": {"formation_energy_eV_per_atom": -3.419, "energy_above_hull_meV_per_atom": 11, "cohesive_energy_eV_per_atom": 6.46, "band_gap_eV": 4.81, "gap_is_direct": true, "least_direct_gap_eV": 4.81, "density_g_per_cm3": 4.63, "volume_Å3_per_atom": 13.07, "magnetic_order": "antiferromagnetic", "kind_of_order_is_decided_in_this_method": false, "net_moment_μB_per_formula_unit": 0.0, "dimensions_of_bonding": 3, "is_polar": true, "nearest_neighbours_Å": {"Al–O": 1.72, "Gd–O": 2.28, "Sr–O": 2.53}, "neighbours": {"Sr": "8 O at 2.53 to 2.90 Å", "Gd": "8 O (6 at 2.28 to 2.46 and 2 at 2.90 Å)", "Al1, Al2 and Al3": "4 O at 1.72 to 1.78 Å [AlO₄ tetrahedron, angles 100 to 118°]", "O1": "2 Al at 1.73 Å (140° apart) and 2 Sr at 2.56 Å", "O2": "2 Al at 1.76 Å (125° apart) and 2 Gd at 2.40 Å", "O3": "1 Al at 1.72 Å, 1 Gd at 2.28 Å and 2 Sr at 2.70 Å", "O4": "1 Al at 1.74 Å, 2 Gd at 2.46 Å and 1 Sr at 2.59 Å", "O5": "2 Al at 1.75 Å (119° apart), 1 Sr at 2.53 Å and 1 Gd at 2.90 Å", "O6": "2 Al at 1.77 and 1.78 Å (115° apart), 1 Gd at 2.40 Å and 1 Sr at 2.90 Å"}, "shortest_distances_of_other_pairs_Å": {"Al–Al": 3.0, "Gd–Al": 3.11, "Sr–Al": 3.2, "Gd–Gd": 3.53, "Sr–Sr": 3.58}, "lowest_mixture_of_other_formulas": [{"formula": "SrAl2O4", "space_group": "P2_1", "share_of_atoms": 0.583, "formation_energy_eV_per_atom": -3.323, "structure_is_from": "the Materials Project"}, {"formula": "GdAlO3", "space_group": "Pnma", "share_of_atoms": 0.417, "formation_energy_eV_per_atom": -3.579, "structure_is_from": "the Materials Project"}], "energy_above_that_mixture_meV_per_atom": 11}, "structure": {"cell": {"a": 10.979, "b": 11.11, "c": 5.143}, "sites": [["Sr", "4e", 0, 0.1612, 0], ["Gd", "4d", 0.3395, 0, 0.0239], ["Al", "4c", 0.25, 0.25, 0.5025], ["Al", "4d", 0.1481, 0, 0.4699], ["Al", "4e", 0, 0.3594, 0.5489], ["O", "2a", 0, 0, 0.3545], ["O", "2b", 0, 0.5, 0.7067], ["O", "4d", 0.159, 0, 0.8043], ["O", "4e", 0, 0.3724, 0.2116], ["O", "8f", 0.1258, 0.2905, 0.6956], ["O", "8f", 0.2185, 0.1226, 0.307]], "relaxed_in": "r²SCAN", "before_relaxation": {"source": "a guess, made by putting other elements into another crystal's structure, and relaxing or resizing it with learned potentials", "space_group": "Cmm2", "cell": {"a": 10.967, "b": 11.108, "c": 5.151}, "sites": [["Sr", "4e", 0, 0.1609, 0], ["Gd", "4d", 0.3396, 0, 0.023], ["Al", "4c", 0.25, 0.25, 0.5012], ["Al", "4d", 0.1483, 0, 0.4694], ["Al", "4e", 0, 0.3592, 0.5485], ["O", "2a", 0, 0, 0.3555], ["O", "2b", 0, 0.5, 0.7055], ["O", "4d", 0.1593, 0, 0.8037], ["O", "4e", 0, 0.3723, 0.2114], ["O", "8f", 0.1259, 0.2905, 0.6947], ["O", "8f", 0.2185, 0.1225, 0.3065]]}}, "notes_on_the_results": {"notes": ["The lowest orders that were compared lie within 1 meV per magnetic atom of each other, so in this method the crystal would order only below about 10 K, if at all, unless other pairs of spins couple more strongly.", "Through its 8 O, Sr shares a face with 1 Sr, edges with 4 Gd and 3 Al, and corners with 7 Al. Through its 8 O, Gd shares a face with 1 Gd, edges with 4 Sr and 3 Al, and corners with 7 Al. Through its 4 O, Al1 shares corners with 4 Sr, 4 Gd and 4 Al (Al–O–Al 115 to 119°). Through its 4 O, Al2 shares edges with 2 Sr and 1 Gd, and corners with 2 Sr, 1 Gd and 3 Al (Al–O–Al 115 to 140°). Through its 4 O, Al3 shares edges with 1 Sr and 2 Gd, and corners with 1 Sr, 2 Gd and 3 Al (Al–O–Al 119 to 125°).", "The formation energy is relative to fcc Sr (ferromagnetic in r²SCAN, unlike the real metal; the moments lower that metal by about 8 meV per Sr atom), ferromagnetic hcp Gd, fcc Al and O₂ molecules.", "The relaxed crystal is itself among the listed phases, one built by analogy with a form of SrSmAl₃O₇.", "The magnetic order is undecided, since the lowest states are too close to rank with confidence.", "The band gap is direct, at a point near k = (0.68, 0, 0.5). The conduction bands are as low at the zone-boundary point k = (0, 0, 0.5), to within 0.01 eV. Here k is in the reciprocal axes of the conventional cell."]}, "run_times": {"relaxation_and_ground_state": ["The learned potential PET-OMat, first guess at the structure, which DFT may not use (24 atoms): 13 s on 4 vCPUs (AMD EPYC).", "r²SCAN single point, 5 runs (24 atoms, spin-polarised): from 29 s (32 k-points, light settings) to 54 s (48 k-points, light settings) on 4 vCPUs (Intel Xeon), summing to 3.5 min.", "r²SCAN single point, 12 runs (spin-polarised): from 9 s (48 atoms, 16 k-points, light settings) to 46 s (48 atoms, 24 k-points, light settings) on 16 vCPUs, summing to 4.9 min.", "r²SCAN relaxation (24 atoms, 32 k-points, spin-polarised, 5 steps): 18 s on 16 vCPUs (Intel Xeon).", "r²SCAN single point with band energies, 3 runs (24 atoms, 128 k-points, spin-polarised): from 34 s (bands at 72 k-points) to 1.8 min (bands at 44 k-points) on 16 vCPUs, summing to 3.0 min.", "Together these used 2.4 vCPU-hours."]}}